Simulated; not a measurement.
{"defect": "a vacancy of Si", "place": "0.9 Å into the Si₀.₇₅Ge₀.₂₅ from interface 1, strained Si₀.₇₅Ge₀.₂₅(001) under SiO₂", "stack": "SiO₂ on strained Si₀.₇₅Ge₀.₂₅(001)", "series": ["the Si vacancy in a stack of SiO₂ on strained Si₀.₇₅Ge₀.₂₅(001), by its depth at interface 1, strained Si₀.₇₅Ge₀.₂₅(001) under SiO₂"], "model": "The clean cell has 208 atoms and is 10.9 × 10.9 Å in the plane. It repeats 18 Å of Si₀.₇₅Ge₀.₂₅ and 12 Å of amorphous SiO₂, with no vacuum. In the plane the Si₀.₇₅Ge₀.₂₅ has r²SCAN's lattice constant of Si (a = 5.444 Å). The alloy is ordered, but its atoms that bond to the film's anions are all Si, and so are those that bear H. Its band edges are those of a 16-atom cell of another order, which in r²SCAN lay within 0.06 eV (about 10% of the gap) of the mean of six random 64-atom ones. The film is one small, fully bonded network of about 2.2 g/cm³, which stands in for the glass. The channel's atoms with one, two and three bonds to O number 2, 5 and 2 at interface 1, and 2, 5 and 0 at interface 2. The cell has the bonds of a model of SiO₂ on Si(001). That is one of 48 networks that were annealed by switching bonds under a model of springs, with six H atoms on chosen sorts of site. The learned potential PET-MAD relaxed the lowest, and r²SCAN chose among eight for a low energy, a clean gap, a small field in the channel and a usual density. The cell was aged until 47 anneals and pushes with PET-MAD proposed nothing that r²SCAN put 0.01 eV lower. r²SCAN then relaxed its atoms and its period. A real interface has many local structures, and this is only one. The disorder of so small a cell leaves a built-in field of about 0.5 V/nm in the film, in HSE06, which shifts its levels with depth. The alloy's order has two planes of pure Si and two of half Ge in turn, which a trend with depth will follow. The three planes beside interface 2 have no Ge.", "method": "Plane-wave PAW DFT in our DFT code, with waves that fade out about a cutoff of 510 eV and end at 561, the one k-point (¼, ¼, ¼) and 0.01 eV of Gaussian smearing. The meta-GGA r²SCAN and the screened hybrid HSE06 each relaxed all the atoms, at a fixed lattice. The learned potential PET-MAD, which knows no charge, relaxed 72 starts near this site and proposed 27 forms. Rough neutral single points, and then the relaxed states' orbitals, suggested which charges could be stable with the Fermi level between about -1.6 and 2.5 eV on HSE06's scale below. No charge past ±4 was tried, nor past ±2 in a cell that differs from the clean one only by an O atom or an added H. r²SCAN relaxed the likeliest forms, and some that were built by rule, with the charge 0, −1, −2 or −4. In each charge that it held, it also relaxed any new form among the lowest two that another learned potential found from those forms and 32 or more distortions. That search had two rounds, whose starts and forms are counted together, repeats included. The second had more and other distortions, and handed up to twice as many forms to r²SCAN. HSE06 relaxed the lowest of them and further starts, with the charge 0, −1 or −2. Each charge's lowest state was then solved again, in every functional, with a free spin and a search for lower electronic states. A charge counts only if it stays at the defect. Its periodic images are removed by this study's own solution of Komsa and Pasquarello's model, with a Gaussian charge and a fitted dipole between layers of calculated permittivity, lined up at the far atoms. As a check, HSE06 relaxed each state again in a cell of twice the area, without that search. A layer's band edges are calculated apart, in the same functional on a k-mesh, and lined up by the potential at its inner atoms. They are the bulk material's, and lack a thin layer's confinement, though a monolayer's are those of the lone sheet. A crystal's have r²SCAN's shift from spin–orbit coupling, which nothing else has, and a glass's lie in the tails of its bands. No energy has vibrations or temperature.", "known_errors": "Against 10 measured levels of dangling bonds at Si and SiC under SiO₂, HSE06 was 0.58 eV off on average (28% of the gap). That failed our check, as it did no better between like cases than predicting no change. On Si its +1/0 levels were on average 0.31 eV too low (28%), and its 0/−1 levels 0.13 eV too high (12%). On SiC those of a C adatom over a second-layer C, which may not be the measured centre, were 2.01 eV too high (62%). Against 46 measured levels of main-group defects in bulk crystals, placed in the middle of such stacks' channels, HSE06 gave a value for 43, and was 0.13 eV off on average (7% of the gap). That missed our marks, but beat predicting no change between like cases. Against 24 measured levels of transition metals placed likewise, HSE06 was 0.18 eV off on average (13% of the gap). That passed our check. Against 9 measured levels in insulators, which are less surely assigned, HSE06 gave a value for 7, and was 0.54 eV off on average (8% of the insulator's calculated gap), mostly too low. That missed our marks, but beat predicting no change between like cases. Against 36 measured valence offsets at insulators, HSE06 was 0.73 eV off on average (36% of their size), mostly too low. That missed our marks, but beat predicting no change between like cases. HSE06's isotropic hyperfine couplings were a median of 22% from 9 measured ones. That missed our marks, but beat predicting no change between like cases. A 4×4 k-mesh moved r²SCAN's formation energies of seven defects by up to 0.03 eV (about 1%) in a stack on Si that is 12 Å wide, and a Si vacancy's by 0.18 eV (about 5%) in one of 11 Å. The search for forms had one round unless the method says two, and it can miss a lower one, above all in a glass. After one round, a harder search put some charge over 0.1 eV lower in r²SCAN in 18 of 70 random defects, by 0.55 eV on average (19% of those formation energies) and up to 1.3. After two, a third round did so in 8 of 50 others, by 0.47 eV on average (23% of those formation energies) and up to 1.0. A state with fewer than two unpaired electrons had our DFT code's light search for lower electronic states, and its standard one lowered none of 180 such states. In 139 defects, VASP's r²SCAN levels on the same structures differed by 0.02 eV on average (0.8% of the first layer's HSE06 gap).", "notes": ["In HSE06's charge 0 and −1 a neighbouring Si has moved into the vacant site and left its own, which makes another defect. So a level between such a charge and another joins two different defects.", "In HSE06 these atoms have left their sites in the clean stack, by up to 3.2 Å: in charge 0 and −1, O107; in charge −2, Si96, Ge103 and O107. The energies and levels of such a charge include that rearrangement.", "In HSE06's charge −2 the defect's rebonding has left Ge95 short of a bond, about 5 Å away and 2.0 Å into the Si₀.₇₅Ge₀.₂₅ from interface 1, strained Si₀.₇₅Ge₀.₂₅(001) under SiO₂. A carrier on such an atom counts as staying at the defect, but the place given and the model of the images don't follow it there. ", "A cell of twice the area moves HSE06's energy of charge 0 by +0.19 eV, so the values aren't converged to better than that.", "At a level outside the gap of Si₀.₇₅Ge₀.₂₅, one of the two charges would in time give its carrier to those bands. It stays at the defect here, since this thin cell's gap is wider or its own atoms hold it."], "conventions": "Edges, levels and orbitals count from each functional's own valence edge of Si₀.₇₅Ge₀.₂₅, where that layer comes nearest to the defect. A formation energy has the Fermi level there, and exchanges atoms with Si. A solid element has its r²SCAN structure, a dense k-mesh, and no spin unless it's Cr, Mn, Fe, Co or Ni. Atoms keep their numbers in the clean stack. The near atoms' places count from the defect's centre, with z across the layers. Each is at its periodic image nearest that, so a bond may cross the cell's edge. An IAO charge is an atom's charge in our DFT code's intrinsic atomic orbitals. A distortion includes any shift of whole layers against each other, which so small a cell can exaggerate.", "the_site_in_the_clean_stack_in_HSE06": {"atoms": [{"atom": "Si104", "bonds_angstrom": ["O 1.640", "O 1.649", "Si 2.307", "Si 2.333"], "bond_angles_degrees": [104.5, 107.1, 107.3, 108.4, 109.9, 119.5], "iao_charge": 1.03}], "distances_between_its_neighbours_angstrom": [2.64, 3.2, 3.25, 3.26, 3.45, 3.67]}, "band_edges_eV": {"HSE06": {"Si₀.₇₅Ge₀.₂₅": {"valence": 0.0, "conduction": 0.91}, "amorphous SiO₂": {"valence": -3.75, "conduction": 3.73}}, "HISS": {"Si₀.₇₅Ge₀.₂₅": {"valence": 0.0, "conduction": 1.17}, "amorphous SiO₂": {"valence": -4.27, "conduction": 4.28}}, "TASK": {"Si₀.₇₅Ge₀.₂₅": {"valence": 0.0, "conduction": 0.84}, "amorphous SiO₂": {"valence": -3.57, "conduction": 4.93}}, "r²SCAN": {"Si₀.₇₅Ge₀.₂₅": {"valence": 0.0, "conduction": 0.57}, "amorphous SiO₂": {"valence": -3.15, "conduction": 3.22}}, "G₀W₀ from HSE06, in the bulk crystal, on HSE06's scale, with no like correction to the defect's levels": {"known_error": "G₀W₀'s edges aren't shown to be better than the hybrids'. It has no vertex terms or vibrations, its gap of Si is 1.41 eV, or 26% over the 1.12 measured at room temperature, and a start from r²SCAN made seven crystals' gaps 6 to 15% narrower.", "Si₀.₇₅Ge₀.₂₅": {"valence": -0.55, "conduction": 0.63}}}, "lowest held charges as the Fermi level rises through the gap of Si₀.₇₅Ge₀.₂₅": {"HSE06": ["0", "−1"], "HISS": ["0", "−1"], "TASK": ["0", "−1"], "r²SCAN": ["0", "−1"]}, "charge_transition_levels": [{"charges": "0/−1", "eV": {"HSE06": 0.65, "HISS": 0.8, "TASK": 0.49, "r²SCAN": 0.45}, "against Si₀.₇₅Ge₀.₂₅": {"in the gap": ["HSE06", "HISS", "TASK", "r²SCAN"]}, "in_HSE06": {"both_charges_can_be_the_lowest": true, "mass_weighted_distortion_angstrom_root_u": 2.2, "from the edges of Si₀.₇₅Ge₀.₂₅, eV": {"over_valence": 0.65, "under_conduction": 0.27}, "from the edges of amorphous SiO₂, eV": {"over_valence": 4.39, "under_conduction": 3.08}, "at the fixed atoms of charge 0": {"vertical_level_eV": 0.77, "relaxation_energy_eV": 0.13}, "at the fixed atoms of charge −1": {"vertical_level_eV": 0.53, "relaxation_energy_eV": 0.12}, "eV in a cell of twice the area": 0.55}}, {"charges": "−1/−2", "eV": {"HSE06": 1.06, "HISS": 1.26, "TASK": 1.21, "r²SCAN": 0.84}, "against Si₀.₇₅Ge₀.₂₅": {"over the conduction edge": ["HSE06", "HISS", "TASK", "r²SCAN"]}, "in_HSE06": {"both_charges_can_be_the_lowest": true, "mass_weighted_distortion_angstrom_root_u": 29.1, "note": "The two charges differ in their bonds, so the distortion and any relaxation energy include that rebonding, which may have a barrier.", "from the edges of Si₀.₇₅Ge₀.₂₅, eV": {"over_valence": 1.06, "under_conduction": -0.15}, "from the edges of amorphous SiO₂, eV": {"over_valence": 4.81, "under_conduction": 2.67}, "at the fixed atoms of charge −2": {"vertical_level_eV": 0.35, "relaxation_energy_eV": 0.71}, "eV in a cell of twice the area": 1.06}}], "U = E(q+1) + E(q−1) − 2E(q), in eV, by q": {"−1": {"HSE06": 0.42, "HISS": 0.46, "TASK": 0.72, "r²SCAN": 0.38}}, "charge_states": [{"charge": "0", "formation_energy_eV": {"HSE06": 1.6, "HISS": 2.0, "r²SCAN": 1.48}, "in_HSE06": {"net_spin_moment_mu_B": 0, "atoms": [{"atom": "O196", "bonds_angstrom": {"Si131": 1.628, "Si96": 1.631}, "bond_angles_degrees": [142.1], "iao_charge": -0.92, "iao_charge_in_the_clean_stack": -0.91}, {"atom": "O144", "bonds_angstrom": {"Si96": 1.64, "Si101": 1.65}, "bond_angles_degrees": [143.5], "iao_charge": -0.89, "iao_charge_in_the_clean_stack": -0.88}, {"atom": "Si96", "bonds_angstrom": {"O107": 1.63, "O196": 1.631, "O144": 1.64, "Ge103": 2.509}, "bond_angles_degrees": [96.5, 104.1, 105.4, 109.3, 113.5, 126.6], "iao_charge": 1.44, "iao_charge_in_the_clean_stack": -0.08}, {"atom": "Si89", "bonds_angstrom": {"O107": 1.673, "Si86": 2.339, "Si83": 2.345, "Si97": 2.387}, "bond_angles_degrees": [95.3, 101.4, 107.9, 110.0, 117.7, 123.9], "iao_charge": 0.47, "iao_charge_in_the_clean_stack": 0.47}, {"atom": "Si87", "bonds_angstrom": {"Si79": 2.327, "Si78": 2.343, "Ge93": 2.5}, "bond_angles_degrees": [103.4, 105.8, 106.0], "iao_charge": -0.03, "iao_charge_in_the_clean_stack": 0.02}, {"atom": "Si88", "bonds_angstrom": {"Si80": 2.332, "Si75": 2.351, "Ge91": 2.5}, "bond_angles_degrees": [102.3, 105.9, 110.0], "iao_charge": 0.03, "iao_charge_in_the_clean_stack": 0.03}, {"atom": "Si97", "bonds_angstrom": {"O197": 1.625, "O108": 1.644, "Si102": 2.383, "Si89": 2.387}, "bond_angles_degrees": [104.8, 108.2, 109.9, 110.4, 110.6, 112.8], "iao_charge": 1.04, "iao_charge_in_the_clean_stack": 1.44}, {"atom": "O107", "bonds_angstrom": {"Si96": 1.63, "Si89": 1.673}, "bond_angles_degrees": [139.5], "iao_charge": -0.89, "iao_charge_in_the_clean_stack": -0.92}], "distances_across_the_defect_angstrom": {"O196–Si96": 1.63, "O144–Si96": 1.64, "O196–O144": 2.67, "Si96–Si89": 3.1, "O144–Si89": 3.42, "O196–Si89": 3.8}, "new_bonds_angstrom": {"Si89–Si97": 2.39, "Si96–O107": 1.63, "Si96–O144": 1.64, "Si96–O196": 1.63}, "broken_bonds_angstrom": {"Si87–Si96": 3.54, "Si88–Si96": 3.93, "Si97–O107": 3.49}, "largest_move_of_a_host_atom_angstrom": {"within 5 Å": 3.05, "beyond": 0.16}, "localised_orbitals": [{"eV": 0.8, "spin": "both", "filling": 0.0, "share_on_the_near_atoms": 0.51, "largest_shares": {"Si88": 0.22, "Si87": 0.19, "Ge91": 0.05, "Ge93": 0.05}}], "included_correction_for_periodic_images_eV": 0.0, "near_atoms_angstrom": {"Si96": [-0.63, -0.47, 0.36], "O107": [0.41, -0.2, -0.86], "O144": [-1.28, 1.0, 0.68], "O196": [0.29, -0.94, 1.62], "Si89": [1.41, 1.02, -1.43], "Si101": [-2.19, 2.21, 0.03], "O197": [1.72, 2.23, 1.6], "Si131": [1.16, -2.2, 2.18], "Ge103": [-2.29, -2.35, 0.51], "Si97": [2.03, 2.75, 0.09], "Si87": [-2.3, -0.43, -2.77], "O190": [2.47, -2.5, 1.29], "Si86": [0.21, 2.43, -2.87], "Si88": [0.08, -2.8, -2.73], "Si83": [2.94, -0.2, -2.73], "Ge93": [-3.75, 1.0, -1.32], "Si94": [-1.09, 3.72, -1.42], "Si78": [-1.13, 1.05, -4.16], "Si75": [1.56, -1.55, -4.06], "Si102": [0.64, 4.67, -0.19], "Ge91": [1.52, -4.3, -1.33], "O108": [3.61, 3.17, -0.13], "Si79": [-3.82, -1.54, -4.14], "Si80": [-1.09, -4.32, -4.05]}}, "change of HSE06's formation energy in a cell of twice the area, eV": 0.19, "higher_forms_without_the_electronic_search": {"r²SCAN": [{"eV_higher": 0.8, "net_spin_moment_mu_B": 0, "new_bonds_angstrom": {"Si83–O107": 1.67, "Si89–Si97": 2.29, "Si89–O144": 1.69, "Ge95–Si96": 2.51, "Ge103–O196": 1.85}, "broken_bonds_angstrom": {"Si83–Si89": 3.09, "Ge95–Ge103": 3.72, "Si97–O107": 3.35}}, {"eV_higher": 0.97, "net_spin_moment_mu_B": 0, "new_bonds_angstrom": {"Si89–O144": 1.64, "Si96–O144": 1.66, "Si96–O196": 1.69}, "broken_bonds_angstrom": {"Si87–Si96": 2.86, "Si101–O144": 3.53}}, {"eV_higher": 1.11, "net_spin_moment_mu_B": 0, "new_bonds_angstrom": {"Si89–Si96": 2.39, "Si89–O144": 1.67, "Si96–O196": 1.73}, "broken_bonds_angstrom": {"Si83–Si89": 3.72, "Si87–Si96": 2.78}}, {"eV_higher": 1.29, "net_spin_moment_mu_B": 0, "new_bonds_angstrom": {"Si89–O144": 1.71, "Ge95–Si96": 2.48, "Ge103–O196": 1.86}, "broken_bonds_angstrom": {"Ge95–Ge103": 3.66}}]}}, {"charge": "−1", "formation_energy_eV": {"HSE06": 2.25, "HISS": 2.8, "r²SCAN": 1.93}, "in_HSE06": {"net_spin_moment_mu_B": 1, "atoms": [{"atom": "O196", "bonds_angstrom": {"Si131": 1.625, "Si96": 1.644}, "bond_angles_degrees": [141.2], "iao_charge": -0.93, "iao_charge_in_the_clean_stack": -0.91}, {"atom": "O144", "bonds_angstrom": {"Si96": 1.642, "Si101": 1.652}, "bond_angles_degrees": [144.9], "iao_charge": -0.89, "iao_charge_in_the_clean_stack": -0.88}, {"atom": "Si96", "bonds_angstrom": {"O107": 1.625, "O144": 1.642, "O196": 1.644, "Ge103": 2.495}, "bond_angles_degrees": [95.8, 103.7, 104.7, 108.7, 112.9, 128.9], "iao_charge": 1.43, "iao_charge_in_the_clean_stack": -0.08}, {"atom": "Si89", "bonds_angstrom": {"O107": 1.666, "Si83": 2.341, "Si86": 2.342, "Si97": 2.383}, "bond_angles_degrees": [95.4, 100.9, 108.3, 110.8, 116.8, 124.4], "iao_charge": 0.47, "iao_charge_in_the_clean_stack": 0.47}, {"atom": "Si88", "bonds_angstrom": {"Si80": 2.335, "Si75": 2.363, "Ge91": 2.449}, "bond_angles_degrees": [102.6, 105.5, 105.6], "iao_charge": -0.09, "iao_charge_in_the_clean_stack": 0.03}, {"atom": "Si87", "bonds_angstrom": {"Si79": 2.33, "Si78": 2.352, "Ge93": 2.458}, "bond_angles_degrees": [101.8, 103.6, 105.9], "iao_charge": -0.17, "iao_charge_in_the_clean_stack": 0.02}, {"atom": "Si97", "bonds_angstrom": {"O197": 1.634, "O108": 1.644, "Si102": 2.372, "Si89": 2.383}, "bond_angles_degrees": [104.9, 108.1, 109.7, 110.8, 111.1, 112.1], "iao_charge": 1.02, "iao_charge_in_the_clean_stack": 1.44}, {"atom": "O107", "bonds_angstrom": {"Si96": 1.625, "Si89": 1.666}, "bond_angles_degrees": [141.2], "iao_charge": -0.89, "iao_charge_in_the_clean_stack": -0.92}], "distances_across_the_defect_angstrom": {"O144–Si96": 1.64, "O196–Si96": 1.64, "O196–O144": 2.67, "Si96–Si89": 3.1, "O144–Si89": 3.43, "O196–Si89": 3.82}, "new_bonds_angstrom": {"Si89–Si97": 2.38, "Si96–O107": 1.63, "Si96–O144": 1.64, "Si96–O196": 1.64}, "broken_bonds_angstrom": {"Si87–Si96": 3.42, "Si88–Si96": 3.83, "Si97–O107": 3.47}, "largest_move_of_a_host_atom_angstrom": {"within 5 Å": 3.02, "beyond": 0.18}, "hirshfeld_spins": {"Si88": 0.29, "Si87": 0.2, "Ge91": 0.06, "Ge93": 0.06}, "hyperfine_couplings_MHz": [{"atom": "Si88", "isotope": "Si-29", "isotropic": -446.7, "principal_values": [-513.5, -414.9, -411.9]}, {"atom": "Si87", "isotope": "Si-29", "isotropic": -332.7, "principal_values": [-378.1, -311.5, -308.6]}, {"atom": "Ge91", "isotope": "Ge-73", "isotropic": -21.6, "principal_values": [-27.4, -18.9, -18.4]}, {"atom": "Si81", "isotope": "Si-29", "isotropic": -9.4, "principal_values": [-24.0, -2.3, -2.0]}], "localised_orbitals": [{"eV": 0.58, "spin": "up", "filling": 1.0, "share_on_the_near_atoms": 0.45, "largest_shares": {"Si88": 0.2, "Si87": 0.2, "Ge93": 0.06, "Ge91": 0.05}}], "included_correction_for_periodic_images_eV": -0.02, "near_atoms_angstrom": {"Si96": [-0.64, -0.49, 0.31], "O107": [0.46, -0.2, -0.85], "O144": [-1.31, 0.98, 0.63], "O196": [0.26, -0.95, 1.6], "Si89": [1.42, 1.02, -1.45], "Si101": [-2.22, 2.21, 0.02], "O197": [1.74, 2.22, 1.59], "Si131": [1.14, -2.2, 2.15], "Ge103": [-2.29, -2.35, 0.47], "Si97": [2.04, 2.75, 0.07], "Si87": [-2.35, -0.39, -2.65], "O190": [2.45, -2.51, 1.27], "Si86": [0.2, 2.42, -2.87], "Si88": [0.11, -2.84, -2.61], "Si83": [2.94, -0.2, -2.74], "Si94": [-1.09, 3.72, -1.42], "Ge93": [-3.83, 1.06, -1.33], "Si78": [-1.19, 1.04, -4.12], "Si75": [1.53, -1.6, -4.02], "Si102": [0.65, 4.65, -0.2], "O108": [3.62, 3.18, -0.13], "Ge91": [1.58, -4.35, -1.36], "Si79": [-3.81, -1.48, -4.1], "Si80": [-1.04, -4.31, -4.02]}}, "change of HSE06's formation energy in a cell of twice the area, eV": 0.1, "higher_forms_without_the_electronic_search": {"r²SCAN": [{"eV_higher": 0.44, "net_spin_moment_mu_B": 1, "new_bonds_angstrom": {"Si87–Ge103": 2.39, "Si88–Ge103": 2.4, "Si89–Ge103": 2.49, "Si96–O144": 1.64, "Si96–O196": 1.64, "Si105–Si125": 2.52}, "broken_bonds_angstrom": {"Si87–Si96": 3.72, "Si88–Si96": 4.43, "Ge95–Ge103": 4.24, "Ge103–Si105": 4.4, "Ge103–Si125": 4.82}}, {"eV_higher": 0.54, "net_spin_moment_mu_B": 1, "new_bonds_angstrom": {"Si89–Si96": 2.47, "Si96–O144": 1.67, "Si96–O196": 1.67}, "broken_bonds_angstrom": {"Si87–Si96": 3.18, "Si88–Si96": 3.62}}, {"eV_higher": 0.65, "net_spin_moment_mu_B": 1, "new_bonds_angstrom": {"Si89–O144": 1.63, "Si96–O144": 1.66, "Si96–O196": 1.71}, "broken_bonds_angstrom": {"Si87–Si96": 2.79, "Si101–O144": 3.35}}, {"eV_higher": 0.71, "net_spin_moment_mu_B": 1, "new_bonds_angstrom": {"Si89–Si96": 2.4, "Si89–O144": 1.68, "Si96–O196": 1.74}, "broken_bonds_angstrom": {"Si83–Si89": 3.49, "Si87–Si96": 2.74}}, {"eV_higher": 1.21, "net_spin_moment_mu_B": 1, "new_bonds_angstrom": {"Si89–Si96": 2.37, "Si96–O144": 1.69, "Si96–O196": 1.68}, "broken_bonds_angstrom": {"Si88–Si96": 3.25, "Si96–Ge103": 3.15}}, {"eV_higher": 1.6, "net_spin_moment_mu_B": 1, "new_bonds_angstrom": {"Si89–O144": 1.75, "Ge95–Si96": 2.51, "Ge103–O196": 1.86}, "broken_bonds_angstrom": {"Si83–Si89": 2.66, "Ge95–Ge103": 3.68}}, {"eV_higher": 1.76, "net_spin_moment_mu_B": 1, "new_bonds_angstrom": {"Si89–Si96": 2.44, "Si89–O144": 1.66, "Si134–O196": 1.89}, "broken_bonds_angstrom": {"Si83–Si89": 3.55}}]}}, {"charge": "−2", "formation_energy_eV": {"HSE06": 3.31, "HISS": 4.06, "r²SCAN": 2.77}, "in_HSE06": {"net_spin_moment_mu_B": 0, "atoms": [{"atom": "O196", "bonds_angstrom": {"Si131": 1.619, "Si96": 1.668}, "bond_angles_degrees": [133.8], "iao_charge": -0.91, "iao_charge_in_the_clean_stack": -0.91}, {"atom": "O144", "bonds_angstrom": {"Si101": 1.634, "Si96": 1.667}, "bond_angles_degrees": [139.1], "iao_charge": -0.88, "iao_charge_in_the_clean_stack": -0.88}, {"atom": "Si96", "bonds_angstrom": {"O144": 1.667, "O196": 1.668, "Ge103": 2.407, "Si105": 2.467}, "bond_angles_degrees": [101.7, 102.5, 102.8, 112.6, 113.3, 121.7], "iao_charge": 0.94, "iao_charge_in_the_clean_stack": -0.08}, {"atom": "Si89", "bonds_angstrom": {"O107": 1.641, "Si86": 2.336, "Si83": 2.336, "Ge103": 2.467}, "bond_angles_degrees": [105.1, 105.4, 106.4, 111.2, 112.8, 116.0], "iao_charge": 0.58, "iao_charge_in_the_clean_stack": 0.47}, {"atom": "Si87", "bonds_angstrom": {"Si78": 2.325, "Si79": 2.358, "Ge103": 2.392, "Ge93": 2.421}, "bond_angles_degrees": [95.6, 107.5, 108.1, 108.3, 117.4, 120.1], "iao_charge": 0.03, "iao_charge_in_the_clean_stack": 0.02}, {"atom": "Si88", "bonds_angstrom": {"Si75": 2.353, "Si80": 2.361, "Ge91": 2.386, "Ge103": 2.397}, "bond_angles_degrees": [92.8, 106.2, 109.7, 110.1, 116.4, 120.6], "iao_charge": 0.06, "iao_charge_in_the_clean_stack": 0.03}, {"atom": "Ge95", "bonds_angstrom": {"Si84": 2.402, "Si98": 2.413, "Si85": 2.445}, "bond_angles_degrees": [90.6, 99.0, 102.6], "iao_charge": -0.42, "iao_charge_in_the_clean_stack": -0.18}, {"atom": "Ge103", "bonds_angstrom": {"Si87": 2.392, "Si88": 2.397, "Si96": 2.407, "Si89": 2.467}, "bond_angles_degrees": [95.4, 100.8, 104.8, 106.1, 110.6, 135.2], "iao_charge": -0.24, "iao_charge_in_the_clean_stack": -0.24}], "distances_across_the_defect_angstrom": {"O144–Si96": 1.67, "O196–Si96": 1.67, "O196–O144": 2.61, "O144–Si89": 3.44, "Si96–Si89": 3.6, "O196–Si89": 3.72}, "new_bonds_angstrom": {"Si87–Ge103": 2.39, "Si88–Ge103": 2.4, "Si89–Ge103": 2.47, "Si96–Si105": 2.47, "Si96–O144": 1.67, "Si96–O196": 1.67, "Si105–Si125": 2.52}, "broken_bonds_angstrom": {"Si87–Si96": 3.7, "Si88–Si96": 4.44, "Ge95–Ge103": 4.2, "Ge103–Si105": 4.26, "Ge103–Si125": 4.84}, "largest_move_of_a_host_atom_angstrom": {"within 5 Å": 3.15, "beyond": 0.95}, "included_correction_for_periodic_images_eV": 0.16, "near_atoms_angstrom": {"Si96": [-1.25, -0.47, 0.66], "O196": [0.16, -0.76, 1.51], "O144": [-1.32, 1.2, 0.62], "Ge103": [-0.62, -0.99, -1.6], "O107": [1.51, 1.4, -0.31], "Si89": [1.13, 0.74, -1.76], "Si131": [0.92, -2.1, 2.0], "Si101": [-2.25, 2.38, -0.02], "Si97": [1.92, 2.87, 0.25], "O190": [2.23, -2.51, 1.15], "O197": [1.78, 2.7, 1.85], "Si87": [-2.48, -0.1, -2.8], "Si86": [0.15, 2.47, -2.99], "Si105": [-3.22, -1.5, 1.73], "Si88": [0.26, -2.92, -2.72], "Si83": [2.99, -0.28, -2.73], "Ge93": [-3.88, 1.12, -1.25], "Si94": [-1.15, 3.77, -1.55], "Si78": [-1.21, 1.15, -4.3], "Si75": [1.63, -1.63, -4.12], "Ge91": [1.61, -4.39, -1.4], "Ge95": [-3.61, -3.91, -1.17], "Si79": [-3.87, -1.53, -4.07], "Si80": [-1.15, -4.31, -4.01], "Si85": [-2.59, 5.3, -2.63], "Si84": [-5.16, -2.95, -2.73], "Si98": [-5.39, -5.15, -0.11]}}, "change of HSE06's formation energy in a cell of twice the area, eV": 0.1, "higher_forms_without_the_electronic_search": {"r²SCAN": [{"eV_higher": 0.38, "net_spin_moment_mu_B": 0, "new_bonds_angstrom": {"Si89–Si96": 2.45, "Si96–O144": 1.72, "Si96–O196": 1.72}, "broken_bonds_angstrom": {"Si87–Si96": 2.7, "Si88–Si96": 3.23}}, {"eV_higher": 0.48, "net_spin_moment_mu_B": 0, "new_bonds_angstrom": {"Si89–Si96": 2.4, "Si89–O144": 1.71, "Si96–O196": 1.75}, "broken_bonds_angstrom": {"Si83–Si89": 3.12, "Si87–Si96": 2.71}}, {"eV_higher": 0.68, "net_spin_moment_mu_B": 0, "new_bonds_angstrom": {"Si89–O144": 1.62, "Si96–O144": 1.65, "Si96–O196": 1.71}, "broken_bonds_angstrom": {"Si87–Si96": 2.78, "Si101–O144": 3.29}}, {"eV_higher": 1.2, "net_spin_moment_mu_B": 0, "new_bonds_angstrom": {"Si83–O107": 1.63, "Si89–Si96": 2.45, "Si89–Si97": 2.35, "Si96–O144": 1.69, "Si96–O196": 1.71}, "broken_bonds_angstrom": {"Si83–Si89": 3.09, "Si87–Si96": 2.75, "Si88–Si96": 3.42, "Si97–O107": 3.08}}, {"eV_higher": 1.36, "net_spin_moment_mu_B": 0, "new_bonds_angstrom": {"Si89–Si96": 2.45, "Si89–O144": 1.68, "Si134–O196": 1.85}, "broken_bonds_angstrom": {"Si83–Si89": 3.21}}]}}], "charges_tried_and_not_held": {"r²SCAN": {"−4": "an electron lay in the stack's own empty states, wholly or in part"}}, "agreement_of_the_functionals": {"formation_energies_of_one_sign": "3 of 3"}, "run_times": ["r²SCAN relaxation in our DFT code, 40 runs (207 to 208 atoms): 37 to 760 s each on 16 vCPUs (AMD EPYC, AMD EPYC 9755, Intel Xeon).", "search of the defect's forms with the learned potential PET-MAD, 2 runs (207 atoms): 400 to 531 s each on 16 vCPUs (AMD EPYC).", "r²SCAN single point with a search for lower states in our DFT code, 4 runs (207 to 208 atoms): 97 to 194 s each on 16 vCPUs (AMD EPYC, AMD EPYC 9755).", "r²SCAN rough single points on the proposed forms in our DFT code, 7 runs (207 atoms): 53 to 205 s each on 16 vCPUs (AMD EPYC, Intel Xeon, Intel Xeon 6975P-C).", "relaxations with a learned potential, and not DFT, 6 runs (207 atoms): 5 to 13 s each on one shared H100.", "HSE06 relaxation in our DFT code, 4 runs (207 to 208 atoms): 221 to 977 s each on 16 vCPUs (AMD EPYC, Intel Xeon, Intel Xeon 6975P-C).", "HSE06 single point with a search for lower states in our DFT code (208 atoms): 34 s on one H100.", "HSE06 single point with a search for lower states in our DFT code, 6 runs (207 atoms): 472 to 1,226 s each on 32 vCPUs (AMD EPYC, AMD EPYC 9755, Intel Xeon).", "HISS single point with a search for lower states in our DFT code, 3 runs (207 atoms): 510 to 951 s each on 32 vCPUs (AMD EPYC, AMD EPYC 9755, Intel Xeon).", "HISS single point with a search for lower states in our DFT code (208 atoms): 58 s on one H200.", "TASK single point with a search for lower states in our DFT code, 4 runs (207 to 208 atoms): 91 to 315 s each on 16 vCPUs (AMD EPYC, AMD EPYC 9755, Intel Xeon 6975P-C).", "HSE06 relaxation in our DFT code (416 atoms): 40 s on one H200.", "HSE06 relaxation in our DFT code, 2 runs (415 atoms): 645 to 650 s each on 32 vCPUs (AMD EPYC).", "HSE06 relaxation in our DFT code (415 atoms): 66 s on one H100."]}